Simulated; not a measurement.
{"formula": "Tl2EuP4O12", "space_group": "I-4", "property": "band gap", "method": {"name": "HSE06, without phonons or spin–orbit coupling", "program": "our DFT code", "known_error": "In our tests on three rock-salt chalcogenides of divalent europium, HSE06's gap was 1 to 1.5 eV narrower than the measured one, and we have no test on its other compounds."}, "notes": ["The least direct gap is taken within one spin.", "With divalent europium this gap depends on the code: VASP's is usually about 0.3 eV narrower than our DFT code's.", "Spin–orbit coupling, which is left out, may narrow this gap.", "In our tests on 202 insulators with thallium, it took 0.15 eV off the gap in the median, and up to 1.0.", "HSE06 with spin–orbit coupling isn't set up here for magnets.", "Coordinates of k are in the reciprocal axes of the conventional cell.", "The remaining notes are on the crystal's structure and ground state.", "r²SCAN can make the volume of a compound of divalent Eu 5% too small.", "r²SCAN puts europium's filled 4f states too high, so the real gap may be much wider than r²SCAN's.", "The ground state's two gaps alone don't show whether spin–orbit coupling has inverted the bands.", "r²SCAN can choose the wrong magnetic order, or give one to a crystal that really has none."], "caution": "The crystal's structure or ground state is in some doubt; see the notes after the results.", "values": {"band_gap_eV": 1.98, "gap_type": "indirect", "valence_top_at": "Γ", "conduction_bottom_at": "zone-boundary point k = (0, 0, 1)", "least_direct_gap_eV": 2.01, "least_direct_gap_at": "zone-boundary point k = (0, 0, 1)", "band_gap_with_spin_orbit_eV": null}, "structure": {"cell": {"a": 7.589, "c": 10.208}, "sites": [["Tl", "4e", 0, 0, 0.1676], ["Eu", "2c", 0, 0.5, 0.25], ["P", "8g", 0.1552, 0.2151, 0.531], ["O", "8g", 0.0512, 0.8101, 0.5667], ["O", "8g", 0.1214, 0.6805, 0.0464], ["O", "8g", 0.1877, 0.7493, 0.3428]], "relaxed_in": "r²SCAN", "starting_structure": "a guess, made by putting other elements into another crystal's structure, and relaxing or resizing it with learned potentials"}, "ground_state": {"method": "r²SCAN", "program": "our DFT code", "energy_above_hull_meV_per_atom": 3, "band_gap_eV": 0.18, "band_gap_with_spin_orbit_eV": 0.05, "magnetic_order": "ferromagnetic", "kind_of_order_is_decided_in_this_method": false}, "notes_on_the_results": {"notes": ["Both edges belong to the majority spin.", "The remaining notes are on the crystal's structure and ground state.", "The magnetic order is undecided, since the lowest states are too close to rank with confidence. The spins lie 7.4 Å or more apart and hardly couple, so they would be paramagnetic at all but the lowest temperatures."]}, "run_times": {"this_property": ["Our DFT code, HSE06 single point with band energies (19 atoms, 3×3×3 k-mesh, bands at 4 k-points, spin-polarised): 53 s on 16 vCPUs (Intel Xeon)."]}}